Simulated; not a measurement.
{"property": "capture of carriers at a defect's level", "host": "monoclinic HfO₂", "formula": "HfO2", "space_group": "P2_1/c", "defect": "Mg on a site of Hf next to Y on a site of Hf", "symbol": "Mg_Hf–Y_Hf", "level": "(0/-1)", "series": ["Capture at the levels of Mg_Hf–Y_Hf in monoclinic HfO₂", "Capture at the (0/-1) level of Mg_Hf in monoclinic HfO₂, alone and with a neighbouring defect", "Capture at the (0/-1) level of Y_Hf in monoclinic HfO₂, alone and with a neighbouring defect"], "method": "Every value is calculated by DFT, and not measured, in our plane-wave PAW DFT code. Each is under its method's name: the screened hybrid HSE06; DD-r²SCAN, which is r²SCAN with a share of 1/ε∞ = 0.22 of unscreened exact exchange; the middle-range hybrid HISS; or plain r²SCAN, whose gap is too narrow. The cell has 144 sites, on r²SCAN's lattice, with one mean-value k-point and smooth cutoffs centred on 510 eV (HSE06 and HISS) and 540 eV (DD-r²SCAN and r²SCAN). Each charge's start came from a search of many sites, shapes and spins in r²SCAN and HSE06, on an earlier build. HSE06 relaxed those starts. To find two states that a downhill path joins, one charge's structure is then given the other charge and relaxed. Each method relaxed both states at those spins, and followed each along the line through the minima, with closed shells kept unpolarised. Lower electronic states were searched for at both minima's structures, and not at the other points. The points take a looser SCF tolerance than the default, which moved a test's energy by under 0.2 meV. Where the carrier leaves its orbital on the defect, the difference of the two curves is extended as a straight line. Levels have Kumagai and Oba's correction (Phys. Rev. B 89, 195205), and count from that method's own band edges. The ions beyond the cell are added, as a second vibration that a point charge displaces, to the relaxation energies, Huang–Rhys factors, light, barriers and cross-sections. Cross-sections follow Alkauskas, Yan and Van de Walle (Phys. Rev. B 90, 075202), on each method's anharmonic curves. All take HSE06's electron–phonon coupling with the bands within 26 meV of the edge, uncorrected for the cell's charge, and a point charge's Sommerfeld factor at HSE06's harmonic mean mass. That analysis is by our own code. There is no spin–orbit coupling, dispersion term, vibrational entropy or narrowing of the gap by vibrations.", "lab_check": {"result": "This kind missed most of the marks that were set before it was compared with measurements. Only its levels passed. The figures are HSE06's, mostly for Si, Ge and GaN, and no gate oxide or silicon nitride was checked.", "levels": "Passed in HSE06 and DD-r²SCAN, and missed in the other two. 55 of 57 were found, and missed by 0.13 eV on average (10% of the gap), and by up to 0.67. DD-r²SCAN's missed by 0.13, HISS's by 0.18 and r²SCAN's by 0.28. Differences within a host missed by 0.14 eV, which is 90% of their mean size, though those over 0.2 eV had the right sign in 93% of pairs. The only three in oxides (Ga₂O₃ and ZnO) were all about 0.4 eV too shallow (34 to 71% of their depth). HSE06's gaps of GaN and AlN are 8% too narrow, and the other hybrids' 5 to 16% too wide. Oxides' gaps may be further off.", "relaxation_energies": "Missed. 20 were too large by 0.17 eV on average (53% of the measured mean), as an offset and not a factor, and the other hybrids' were larger still. In GaN about 0.07 eV of that comes from how the measured ones are defined. Changes within a host were good to 28%, and those over 0.1 eV had the right sign in 96% of pairs. Ten phonon energies were 37% too low, largely as they leave out the ions beyond the cell.", "light": "Missed. All 16 energies were too low, by 0.45 eV on average (17%; DD-r²SCAN's missed by 12% and HISS's by 11%) and by up to 1.3 in ZnO, though changes over 0.2 eV within a host all had the right sign. Ten widths in GaN were within 11% on average, but their order was unreliable.", "cross_sections": "Missed badly. 30 of 44 got a value. The 16 that release under three times their relaxation energy were off by a median factor of 10, and by up to 10⁵. The other 14 were off by a median factor of about 6,000, and by up to 10¹⁰ or more, nearly all too low, as were all 7 at attractive centres.", "barriers": "Missed. The cross-sections' own had a value for only 11, which missed by 0.02 eV on average, or as much as their size. Of the 16 classical barriers on the curves, 8 were under 0.1 eV, and the rest were 0.12 to 2.3 eV. So a high barrier or a small cross-section here doesn't show that the real capture is slow."}, "known_error": "A random sample, of 69 levels of 25 defects, was repeated in HSE06 in a cell about twice as large, at one k-point. In gaps over 2 eV the levels moved by 0.3% of the gap on average, the relaxation energies by 1.5% of their mean and the barriers by 5% of theirs. In narrower gaps those were 1.3%, 7% and 27%, the last mostly in a few cases. Cross-sections typically moved under twofold, but at worst by over 10⁵ (in Ge). By the later, fuller set of those repeats, about one in nine distances between the minima, and one in seven Huang–Rhys factors, moved by 10% or more. Searching 26 crossings in all coordinates changed their barriers by about 20% of their mean, and lowered 5 by over 0.1 eV. In a small cell, VASP's HSE06 repeated 172 sums of the two relaxation energies to 0.3% of their mean in the wider gaps, and to 0.5% in the narrower. In one more it ended in another electronic state, and was 55% higher. A barrier that rests on an extended curve is rough. Searching 61 defects again, with three times the random moves, found a lower state at 7 of their 183 stable charges (4%).", "definitions": "Q is the mass-weighted distance along the straight line from the higher charge's minimum (x = 0) to the lower's (x = 1). A charge's relaxation energy is its energy at the other's structure above its own minimum. Its phonon energy is from the cell's curvature along Q about that minimum, and its Huang–Rhys factor counts the phonons in its relaxation. A barrier on the curves is the least classical energy at which the two states meet, with the carrier at its band's edge. Tunnelling or a crossing off the line can make a real activation energy far lower, and a repulsive centre's field adds to it. Marcus's is (released − λ)²/4λ, for the mean relaxation energy λ, where the two are within twofold. A capture is inverted if it releases more than the final charge's relaxation energy. Light's energies are vertical ones, between the level and that band's edge. They're given where they lie in the gap and both charges keep the carrier on the defect, and don't show that it glows. A width is at half height, for a Gaussian. It takes one vibration along the line for all those in the cell, and so is narrower than they would give wherever soft and stiff ones both take part. A cross-section is for direct capture by many phonons alone, into one final structure, and is the coefficient over √(3kT/m), with the density-of-states mass. It leaves out capture through excited or hydrogen-like states, other vibrations, Auger capture and light, so a real one can be far larger. The carrier is taken to be in its band, though many oxides trap holes by themselves. A host's atom between the sites, with an empty site beside it, has sometimes just swung aside by about 1 Å, with its bonds whole. A small v is a vacancy.", "notes_with_values_in_HSE06_unless_they_name_another_method": ["In this host HSE06 traps a hole with no defect, about 0.11 eV from its band's edge. So a defect binds one only by as much as its level is deeper than that.", "Some of these results are doubtful; see the notes after them."], "band_gap_eV": {"HSE06": 5.72, "DD-r²SCAN": 6.58, "HISS": 6.58, "r²SCAN": 4.59}, "level_above_valence_band_eV": {"HSE06": 1.07, "DD-r²SCAN": 1.45, "HISS": 1.52, "r²SCAN": 0.39}, "distance_between_the_minima_u½Å": {"HSE06": 3.51, "DD-r²SCAN": 3.55, "HISS": 3.54, "r²SCAN": 3.09}, "longest_move_of_an_atom_Å": {"HSE06": 0.33, "DD-r²SCAN": 0.33, "HISS": 0.31, "r²SCAN": 0.32}, "part_of_each_relaxation_energy_from_ions_beyond_the_cell_eV": 0.28, "states": [{"charge": 0, "net_spin_μB": 1, "structure_in_HSE06": "One Mg lies 0.34 Å from a 7-fold site of Hf, with 7 O at 1.97 to 2.52 Å. One Y lies on a 7-fold site of Hf, with 7 O at 2.15 to 2.39 Å. Those two atoms are 3.48 Å apart. Of the host's other atoms, these have drawn together: O–O from 2.79 to 1.31 Å. Of the host's other atoms, these have drawn apart: Hf–O from 2.14 to 2.98 Å.", "relaxation_is_a_rough_one_from_an_extended_curve_in": "HSE06, DD-r²SCAN and r²SCAN", "relaxation_energy_eV": {"HSE06": 1.2, "DD-r²SCAN": 1.32, "HISS": 1.4, "r²SCAN": 0.76}, "phonon_energy_meV": {"HSE06": 29, "DD-r²SCAN": 30, "HISS": 32, "r²SCAN": 23}, "Huang_Rhys_factor": {"HSE06": 35.0, "DD-r²SCAN": 38.0, "HISS": 38.0, "r²SCAN": 25.0}}, {"charge": -1, "net_spin_μB": 0, "structure_in_HSE06": "One Mg lies on a 7-fold site of Hf, with 7 O at 2.00 to 2.32 Å. One Y lies on a 7-fold site of Hf, with 7 O at 2.16 to 2.39 Å. Those two atoms are 3.32 Å apart. Of the host's other atoms, these have drawn together: Hf–O from 3.73 to 2.88 Å and O–O from 2.79 to 1.46 Å.", "relaxation_energy_eV": {"HSE06": 1.59, "DD-r²SCAN": 1.67, "HISS": 1.76, "r²SCAN": 1.18}, "phonon_energy_meV": {"HSE06": 29, "DD-r²SCAN": 30, "HISS": 31, "r²SCAN": 27}, "Huang_Rhys_factor": {"HSE06": 48.0, "DD-r²SCAN": 50.0, "HISS": 51.0, "r²SCAN": 36.0}}], "electron_capture": {"reaction": "Mg_Hf–Y_Hf(0) + e⁻ → Mg_Hf–Y_Hf(-1)", "centre": "neutral", "energy_released_eV": {"HSE06": 4.65, "DD-r²SCAN": 5.13, "HISS": 5.06, "r²SCAN": 4.19}, "Marcus's_barrier_eV": {"HSE06": 1.89, "DD-r²SCAN": 2.21, "HISS": 1.92, "r²SCAN": "over 2.5"}, "emitted_light_eV": {"HSE06": 3.05, "DD-r²SCAN": 3.46, "HISS": 3.3, "r²SCAN": 3.01}, "its_width_at_0_K_eV": {"HSE06": 0.6, "DD-r²SCAN": 0.61, "HISS": 0.62, "r²SCAN": 0.55}, "absorbed_light_that_frees_the_carrier_eV": {"HISS": 6.46}, "direct_multiphonon_cross_section_at_300_K_cm²": {"HSE06": "under 1e-24", "DD-r²SCAN": "under 1e-24", "HISS": "under 1e-24", "r²SCAN": "under 1e-24"}, "in_HSE06": {"coupling_eV_per_u½Å": 0.017, "coupling_taken_at": "Mg_Hf–Y_Hf(0)", "Sommerfeld_factor_at_300_K": 1.0}}, "hole_capture": {"reaction": "Mg_Hf–Y_Hf(-1) + h⁺ → Mg_Hf–Y_Hf(0)", "centre": "attractive", "energy_released_eV": {"HSE06": 1.07, "DD-r²SCAN": 1.45, "HISS": 1.52, "r²SCAN": 0.39}, "barrier_rests_on_an_extended_curve_in": "HSE06, DD-r²SCAN, HISS and r²SCAN", "barrier_on_the_curves_eV": {"HSE06": 0.0, "DD-r²SCAN": 0.0, "HISS": 0.0, "r²SCAN": 0.05}, "Marcus's_barrier_eV": {"HSE06": 0.02, "DD-r²SCAN": 0.0, "HISS": 0.0, "r²SCAN": 0.09}, "emitted_light_eV": {"HISS": 0.12}, "absorbed_light_that_frees_the_carrier_eV": {"HSE06": 2.67, "DD-r²SCAN": 3.12, "HISS": 3.28, "r²SCAN": 1.57}, "doubts_on_the_cross_section": "A value over 1.4e-14 cm² passes what s-wave scattering allows at 300 K, so it only shows that the capture is very fast.", "direct_multiphonon_cross_section_at_300_K_cm²": {"HSE06": 2.3e-12, "DD-r²SCAN": 2.5e-12, "HISS": 2.1e-12, "r²SCAN": 4e-13}, "its_range_among_the_hybrids_in_decades": 0.1, "in_HSE06": {"coupling_eV_per_u½Å": 0.062, "coupling_taken_at": "Mg_Hf–Y_Hf(0)", "Sommerfeld_factor_at_300_K": 15.0, "coefficient_at_300_K_cm³_per_s": 1.6e-05, "cross_section_cm²": {"150 K": 5.4e-12, "450 K": 1.4e-12}, "its_activation_energy_near_300_K_eV": -0.03}}, "agreement_between_methods": {"the_level_lies": {"in the gap's lower half": "HSE06, DD-r²SCAN, HISS and r²SCAN"}, "the_lower_barrier_on_the_curves_is": {"the hole's": "HSE06, DD-r²SCAN, HISS and r²SCAN"}, "the_electron's_capture_is": {"inverted": "HSE06, DD-r²SCAN, HISS and r²SCAN"}, "the_hole's_capture_is": {"not inverted": "HSE06 and r²SCAN", "inverted": "DD-r²SCAN and HISS"}, "range_of_λ_among_the_hybrids_as_percent_of_its_mean": 12}, "atoms_in_HSE06": {"orbital_that_takes_the_carrier": "By Löwdin's projections at x = 0.5 and one k-point, which can make like atoms differ, it has 37% on O9 (mostly p), 32% on O12 (mostly p) and 9% on O13 (mostly p), and 4% on the half of the atoms that is furthest from the defect.", "bonds_and_near_distances_that_change_most_Å_from_0_to_-1": ["O12–Mg1 2.520 → 2.261", "Hf1–O9 2.975 → 2.730", "O9–Mg1 2.301 → 2.088", "O12–O9 1.310 → 1.456", "Hf2–O9 2.293 → 2.152", "Hf2–O12 2.977 → 2.882"], "columns": "atom | place at x = 0, in Å from the defect's middle | move to x = 1, in Å | moments at x = 0 and 1, in μB | Bader charges likewise", "nearest_atoms": ["Y1 | 1.33 -0.07 1.12 | -0.06 0.03 -0.04 | 0.01 0.00 | 2.25 2.26", "O1 | -1.90 -1.20 -2.52 | 0.02 0.03 0.01 | 0.00 0.00 | -1.45 -1.44", "O2 | 0.51 -0.69 -0.83 | 0.00 -0.14 0.03 | 0.02 0.00 | -1.43 -1.41", "O3 | -2.30 -1.25 0.18 | 0.00 0.02 0.01 | 0.00 0.00 | -1.45 -1.44", "O4 | 0.04 -1.59 1.91 | -0.02 0.02 0.03 | 0.00 0.00 | -1.38 -1.38", "O5 | -2.16 1.41 -2.68 | -0.10 0.02 -0.04 | 0.01 0.00 | -1.44 -1.43", "O6 | 2.94 -1.23 0.11 | 0.01 0.01 0.01 | 0.00 0.00 | -1.41 -1.42", "O7 | 2.03 1.46 2.60 | 0.01 0.01 -0.01 | 0.00 0.00 | -1.41 -1.42", "O8 | -2.67 1.45 0.04 | -0.08 0.03 -0.03 | 0.00 0.00 | -1.44 -1.43", "O9 | -0.08 1.99 -0.93 | 0.07 -0.17 -0.27 | 0.43 0.00 | -0.45 -0.78", "O10 | 2.47 -1.17 2.82 | -0.01 0.01 0.00 | 0.00 0.00 | -1.41 -1.42", "O11 | 2.52 1.56 -0.10 | 0.02 -0.01 0.01 | 0.00 0.00 | -1.39 -1.40", "O12 | -0.09 1.70 0.34 | -0.07 -0.08 -0.12 | 0.39 0.00 | -0.48 -0.80", "Hf1 | -0.81 2.57 -3.76 | -0.01 -0.02 0.05 | 0.00 0.00 | 2.75 2.75", "O13 | 0.06 3.65 1.88 | 0.01 0.04 0.03 | 0.06 0.00 | -1.33 -1.36", "Hf2 | 1.91 3.03 -1.43 | -0.11 -0.04 0.04 | 0.00 0.00 | 2.74 2.76", "O14 | 0.59 4.45 -0.75 | -0.02 0.03 0.01 | 0.04 0.00 | -1.34 -1.36"]}, "curves_in_HSE06": {"columns": "x | Q in u½Å | the cell's energy in eV above its own minimum, of Mg_Hf–Y_Hf(0) | of Mg_Hf–Y_Hf(-1). Brackets mark a point that the curve leaves out, as one charge's electrons are changing their state there or before it, and a dash one that wasn't obtained.", "points": ["-1.37 | -4.82 | 2.594 | 7.184", "-1.01 | -3.55 | 1.401 | 5.257", "-0.67 | -2.36 | 0.608 | 3.661", "-0.35 | -1.21 | 0.157 | 2.377", "0.00 | 0.00 | 0.000 | 1.309", "0.25 | 0.88 | 0.075 | 0.733", "0.75 | 2.63 | 0.559 | 0.080", "1.00 | 3.51 | (0.788) | 0.000", "1.33 | 4.67 | (1.006) | 0.136", "1.69 | 5.95 | (1.461) | 0.593", "2.07 | 7.28 | – | 1.390", "2.48 | 8.72 | – | 2.582"]}, "host_crystal": {"primitive_cell_Å": ["5.1136 0.0000 -0.0068", "0.0000 5.1816 0.0000", "-0.8647 0.0000 5.2237"], "supercell_matrix": [[-1, 2, -1], [1, 2, 1], [2, -1, -1]], "nearest_image_Å": 12.4, "means_over_directions_in_r²SCAN": {"optical_permittivity": 4.55, "static_permittivity": 17.6, "mean_longitudinal_optical_phonon_meV": 83}, "masses_of_one_band_and_valley_in_HSE06": {"electron": {"density_of_states": 1.6, "harmonic_mean": 1.3}, "hole": {"density_of_states": 3.1, "harmonic_mean": 2.7}}}, "notes_on_the_results": {"notes_with_values_in_HSE06_unless_they_name_another_method": ["This Mg_Hf–Y_Hf(-1) lies 0.03 eV above the lowest that was found at that charge. The level between the two charges' lowest states is at 1.04 eV from the valence band's edge.", "In HISS the carrier changes its orbital on the defect between the minima. The curves keep to one orbital, so barriers beyond that change are less sure."]}, "run_times": ["HSE06 relaxation and search for lower electronic states in our DFT code, 3 runs (144 atoms): 30 to 44 s each on one H100.", "HSE06 in our DFT code: both charges' relaxations, the points of both curves, and the searches for lower electronic states (144 atoms): 241 s on one H100.", "HSE06 relaxation of the perfect supercell, and band edges in the primitive cell, in our DFT code (144 atoms): 19 s on one H200.", "HSE06 electron–phonon couplings with the band edges in our DFT code (144 atoms): 167 s on one H100.", "DD-r²SCAN in our DFT code: both charges' relaxations, the points of both curves, and the searches for lower electronic states (144 atoms): 321 s on one H100.", "DD-r²SCAN relaxation of the perfect supercell, and band edges in the primitive cell, in our DFT code (144 atoms): 17 s on one H200.", "HISS in our DFT code: both charges' relaxations, the points of both curves, and the searches for lower electronic states (144 atoms): 361 s on one H100.", "HISS relaxation of the perfect supercell, and band edges in the primitive cell, in our DFT code (144 atoms): 49 s on one H200.", "r²SCAN in our DFT code: both charges' relaxations, the points of both curves, and the searches for lower electronic states (144 atoms): 1,390 s on 32 vCPUs (AMD EPYC 9755).", "r²SCAN relaxation of the perfect supercell, and band edges in the primitive cell, in our DFT code (144 atoms): 20 s on 32 vCPUs (AMD EPYC)."]}